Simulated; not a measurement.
{"formula": "Ba2FeO3F", "space_group": "P4/nmm", "property": "magnetocrystalline anisotropy and orbital moments", "method": {"name": "r²SCAN with spin–orbit coupling, in the projected form, by second variation", "program": "dft", "known_error": "On insulators with first-row d³ or high-spin d⁵ ions in our tests, it missed the measured anisotropy by up to 0.35 meV per magnetic atom. On eight of those in the DFT code, second variation missed by up to 0.13 meV, which was half of that crystal's measured value, and gave the wrong sign for one with a tiny anisotropy. r²SCAN has no unique form for spins that can tilt. On 60 random magnets with small cells, in the DFT code but with older PAW data and coarser k-meshes, the spin–orbit part in its multicollinear form, which we trust less, differed from the projected form's by a median of 21%, and had the other sign for 6. In the projected form, second variation came within 10% of self-consistent runs for 56 of the 58 of those that had both."}, "notes": ["In the calculated order, spins are opposed in all of the Fe–Fe pairs at 3.98 Å and in none at 5.62 Å. The real crystal's pattern can be another.", "The anisotropy is for 0 K, and includes the dipolar energy. We haven't tested the orbital moments against measurements.", "An element's sites are numbered as they come in the structure.", "The remaining notes are on the crystal's structure and ground state.", "In our tests on oxides, the gap in r²SCAN with a U missed measured ones by 0.5 eV on average, and was about as often too wide as too narrow.", "r²SCAN+U can choose the wrong magnetic order, or give one to a crystal that really has none."], "structure": {"origin_choice": 2, "cell": {"a": 3.977, "c": 14.068}, "sites": [["Ba", "2c", 0.25, 0.25, 0.1044], ["Ba", "2c", 0.25, 0.25, 0.3773], ["Fe", "2c", 0.25, 0.25, 0.7738], ["O", "2c", 0.25, 0.25, 0.9098], ["O", "4f", 0.75, 0.25, 0.25], ["F", "2c", 0.25, 0.25, 0.572]], "relaxed_in": "r²SCAN+U (U = 2.5 eV on Fe)", "starting_structure": "a calculated one from the Open Quantum Materials Database"}, "values": {"anisotropy_constant_MJ_per_m3": -0.12, "anisotropy_energy_meV_per_magnetic_atom": -0.086, "easy_plane_at_right_angles_to": "c", "direction_is_clear_of_the_known_error": false, "orbital_moments_μB": {"spins along c": {"Fe": 0.019, "O1": -0.001}, "spins along [110]": {"Fe": 0.02, "O1": 0.002}}}, "ground_state": {"method": "r²SCAN+U", "program": "dft", "energy_above_hull_meV_per_atom": 0, "magnetic_order": "antiferromagnetic"}, "notes_on_the_results": {"notes": ["Spin–orbit coupling is added to the collinear state by second variation. In r²SCAN the spin moments within atomic spheres are Fe ±3.65, O1 ±0.21 μB. This calculation leaves out the U, so its moments and gap differ from the ground state's. Without spin–orbit coupling, and on a rough k-mesh, the gap is about 2.1 eV.", "The spins come out lying in the plane at right angles to c. Along c they cost 0.086 meV per magnetic atom more, so K = −0.123 MJ/m³. In our tests on insulators semilocal functionals have missed by as much as this K, so which direction is easiest is in some doubt. The order has less symmetry than the crystal, and these directions are for one of its domains.", "In meV per magnetic atom, the energy along [110] less that along c is made of −0.132 from spin–orbit coupling in second variation and +0.046 from the dipolar fields between the atoms (without a sample's shape). Half the change in each element's spin–orbit energy is Ba +0.016, Fe −0.143, O −0.007, F +0.000. That splits what two elements cause together equally between them, and would add up to the first part if second order were exact.", "Orbital moments are means over a site's atoms, projected on orthogonalised (Löwdin) atomic orbitals, in second variation, and positive where parallel to the atom's spin.", "The dipolar part is summed over the spin density of the run without spin–orbit coupling. It leaves out each atom's field on itself, taking an atom to be all the points that lie nearest to it. With touching spheres as the atoms, it would be +0.055 meV per magnetic atom, in place of +0.046.", "In its projected form, r²SCAN sees the spin density only along the direction that is being tested, so a tilt of the spins away from that direction has no exchange field.", "The finest k-mesh has 256 points, with a smearing of 0.05 eV. The directions are compared by their free energies at that smearing. The PAW data and the cutoff, of 627 eV, are the defaults of the DFT code."]}, "run_times": {"this_property": ["r²SCAN single point (28 atoms, 32 k-points, spin-polarised): 15 s on 8 vCPUs (Intel Xeon).", "NumPy and SciPy, dipolar sum over the spin density: 13 s on 8 vCPUs (Intel Xeon).", "r²SCAN single point with force-theorem magnetic anisotropy, continued from the converged state, 2 runs (28 atoms, 32 k-points, spin-polarised): 71 s and 3.7 min (256-point k-mesh for the non-self-consistent bands) on 8 vCPUs (Intel Xeon).", "Together these used 43 vCPU-minutes."]}}